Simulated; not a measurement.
{"formula": "Tl2InVBr6", "space_group": "P-1", "property": "magnetic ground state among collinear orders", "method": {"name": "r²SCAN+U+rVV10 (U = 1 eV on V)", "program": "dft", "known_error": "On oxides and halides with a U in our tests, it told rightly whether a magnet has a net moment or is an antiferromagnet in 158 of 184, missed measured ordered moments by 0.3 μB on average, and gave an order to 10 of 11 that really have none. Its competing phases and elements may have used any of our builds. Put on one zero, their energies agreed within 0.13 meV per atom in nine of ten, but about one magnetic run in fifty ended in another state."}, "notes": ["The moments are spins alone, and a site's is that within a sphere whose radius is about 0.4 of its atom's shortest bond.", "The values with spin–orbit coupling rest on a further run, with no atom moved and the spins started along c. All the others leave it out.", "In our tests on five chlorides and bromides, the gap in r²SCAN with a U was up to 1.5 eV too narrow.", "With a U, an order of the d orbitals can distort a crystal far more than it really does."], "caution": "Some of these results are doubtful; see the notes after them.", "values": {"magnetic_order": "antiferromagnetic", "kind_of_order_is_decided_in_this_method": true, "net_moment_μB_per_formula_unit": 0.0, "site_moments_μB": {"V": [1.88, -1.88]}, "with_spin_orbit": {"sizes_of_spin_moments_μB": {"V": 1.88}}, "without_it_on_the_same_k_points": {"sizes_of_spin_moments_μB": {"V": 1.88}}, "list_of_orders": [{"order": "the ground state's order (spins opposed in none of the V–V pairs at 7.24 Å, none at 7.33 Å and all at 7.34 Å)", "energy_meV_per_magnetic_atom": -1.5}, {"order": "spins opposed in none of the V–V pairs at 7.24 Å, all at 7.33 Å and none at 7.34 Å", "energy_meV_per_magnetic_atom": -1.5}, {"order": "spins opposed in all of the V–V pairs at 7.24 Å, all at 7.33 Å and none at 7.34 Å", "energy_meV_per_magnetic_atom": -1.1}, {"order": "spins opposed in all of the V–V pairs at 7.24 Å, none at 7.33 Å and none at 7.34 Å", "energy_meV_per_magnetic_atom": -1.0}, {"order": "parallel spins", "energy_meV_per_magnetic_atom": 0}]}, "structure": {"cell": {"a": 7.239, "b": 7.323, "c": 7.355, "alpha": 67.32, "beta": 67.41, "gamma": 67.77}, "sites": [["Tl", "2i", 0.2501, 0.257, 0.2525], ["In", "1a", 0, 0, 0], ["V", "1h", 0.5, 0.5, 0.5], ["Br", "2i", 0.1821, 0.6871, 0.3636], ["Br", "2i", 0.3041, 0.6332, 0.8174], ["Br", "2i", 0.3696, 0.18, 0.6877]], "relaxed_in": "r²SCAN+U+rVV10 (U = 1 eV on V)", "starting_structure": "a calculated one from the Alexandria database"}, "ground_state": {"method": "r²SCAN+U+rVV10", "program": "dft", "energy_above_hull_meV_per_atom": 117}, "notes_on_the_results": {"notes": ["By their coarse meshes of k-points, the list's energies can be several meV off.", "The crystal's relaxation began in space group R3 with 10 atoms in the primitive cell, and didn't keep that symmetry.", "Spins are parallel out to 7.32 Å, and opposed in all of the V–V pairs at 7.36 Å and in all at 8.10 Å. The spins form alternating (001) layers, 6.5 Å apart. With its spins parallel, the net moment is 2.00 μB per formula unit, which counts the spin outside the spheres too. The spins lie 7.2 Å or more apart and hardly couple, so they would be paramagnetic at all but the lowest temperatures.", "This is the lowest state found from 13 collinear starts. The list's distances and energies, per V, are from rougher runs with fewer k-points, on the structure relaxed from parallel spins. With the two compared states relaxed and with the full k-points, this state lies 1.5 meV per V below parallel spins. The list leaves out further states, from −0.8 up.", "The electrons with a U may settle in several states, and this is the lowest that a search found in this cell. The orbitals with a U have less symmetry than the starting structure, and the atoms were free to follow. A run that starts from free atoms' orbitals, with high parallel spins, ends instead in a metal. That lies 27 meV per atom above the lowest state that a search of the orbitals finds, with both on a starting guess that a learned potential had relaxed and DFT hadn't."]}}